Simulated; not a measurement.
{"what": "The passage of one W atom through monolayer 1H-MoS₂ with one S vacancy in the upper face, at 6% biaxial tension.", "series": ["Metals through monolayer 1H-MoS₂ with one S vacancy in the upper face, at 6% biaxial tension (the metal changes)", "W through monolayer 1H-MoS₂ with one S vacancy in the upper face, under biaxial tension (the strain changes)"], "method": "Plane-wave PAW DFT in our DFT code, with a smooth cutoff about 450 eV, Gaussian smearing of 0.01 eV, a dipole correction and a search for lower electronic states at each minimum and top. Structures, and every value that names no other method, are from r²SCAN+rVV10 on Γ alone, at its own lattice constant. The values of HSE06+rVV10, rev-vdW-DF2, RPBE are single points at those structures, and not their own minima or saddles. HSE06's rVV10 has our DFT code's own fitted damping. RPBE has no dispersion. Each value under energies includes the change that r²SCAN+rVV10 gave on a Γ-centred 3×3 k-mesh. The periodic cell is neutral, with one guest, and the sheet free-standing, with no substrate, metal film or field. Energies are static, with no zero-point or thermal terms, and with collinear spin and no spin–orbit coupling.", "search": "The learned potential PET-MAD-S 1.6 proposed the structures: it dropped the atom on up to ten spots of each face (or of one, where they're alike) and put it at 16 random places in the sheet, all within 2.5 Å of the defect's middle, and relaxed 14 ways through, of which 3 had their minima relaxed in DFT. The minima and tops given here were then relaxed in r²SCAN+rVV10, with every atom free and the cell fixed, the tops by a climbing elastic band. The atom was also dropped into the widest channel, and straight over the potential's best landing, in r²SCAN+rVV10 itself. The path is the lowest over all those hops, which may be joined through copies by symmetry. Hops that looked far lower than the highest weren't climbed. No path was tried on which the atom stays behind in place of one of the sheet's, so a lower route may exist. Bands were split at their relaxed dips, which then count as stops.", "lab_check": "The barriers are unchecked, as we found no measured one for a metal's passage through a known opening. Against related measurements, mostly on supported sheets or bulk crystals, r²SCAN+rVV10 missed two of our marks. Taking a top under the free atom's energy plus 0.3 eV as passable, it gave 4 of 5 reported outcomes (3 of them inferred with DFT's help), but not the only one that was blocked, Au at bilayer silica. For K on graphene it gave a binding 46% (0.46 eV) stronger, and a height just over 7% lower, than those on graphite, against marks of 25% and 7%. It met our marks on 6 bond lengths in graphene's holes (1.2% off on average; 4 are EXAFS fits of N-doped carbon powders) and on adatoms' sites and magnetism (5 of 6 right, but not Co's site).", "known_errors": "The search can miss a lower path or minimum. A second one, with other random starts and twice the effort, moved 5 of 58 random cases' barriers by over 0.1 eV: one down by 0.4 eV (53%), and four up by 8 to 14%. Another learned potential led DFT to a barrier over 0.1 eV lower in 2 of 27 (by 4 to 5%), and to such a deeper minimum in 1 of 28 (by 7% of its binding). Cells about twice as large moved 10 barriers by 0.05 eV on average (1.5% of their mean, but 45% of the smallest), and their binding energies by up to 7%, though the cases that depend most on the k-mesh weren't among them. In 4 cases VASP, on the same structures, differed by up to 0.02 eV in the barrier (at most 8%) and up to 0.13 eV in the binding energy (29% of that one).", "definitions": "A minimum counts if the guest has pulled none of the sheet's atoms from its place and lies within 3.3 Å of the defect's axis, or else only where no other was found. A landing is the lowest such one that an atom dropped from that side relaxed into, which can lie within the sheet, or at which the proposed paths stopped at over 2.1 Å from the middle on that side, if the way from there has the same top. A barrier is the path's top over that landing, so it leaves out the energy to get away again afterwards. The binding energy is the free atom's and the empty sheet's, less that of the deepest minimum that counts, which needn't lie on the path. A height is over the sheet's middle plane, as that lies about the atom. The solid metal is bcc W.", "empty_sheet": {"cell": "Mo27S53", "unstrained_lattice_constant_A": 3.172, "faces_are_alike": false, "widest_straight_channel_radius_to_the_nuclei_A": 1.95, "cell_moment_muB": {"r²SCAN+rVV10": 2.0, "HSE06+rVV10": 2.0, "rev-vdW-DF2": 2.0, "RPBE": 2.0}, "highest_filled_and_lowest_empty_level_from_the_upper_vacuum_eV": {"r²SCAN+rVV10": [-5.76, -5.29], "HSE06+rVV10": [-6.08, -5.24]}, "about": "This is the lowest form that was found from starts near the plain cut. One whose atoms have hopped to other sites could be lower.", "largest_move_as_the_opening_relaxed_A": 0.72}, "free_atom_moment_muB": {"r²SCAN+rVV10": 6.0, "HSE06+rVV10": 6.0, "rev-vdW-DF2": 6.0, "RPBE": 6.0}, "outcome": "In r²SCAN+rVV10 the cell's moment is 0 μB at the upper landing and 2 at the top, so the barrier assumes that the spin changes freely on the way.", "energies": {"barrier_from_above_eV": {"r²SCAN+rVV10": 1.09, "HSE06+rVV10": 0.8, "rev-vdW-DF2": 1.33, "RPBE": 1.34}, "barrier_from_below_eV": {"r²SCAN+rVV10": 1.09, "HSE06+rVV10": 0.8, "rev-vdW-DF2": 1.33, "RPBE": 1.34}, "binding_energy_eV": {"r²SCAN+rVV10": 6.16, "HSE06+rVV10": 6.21, "rev-vdW-DF2": 6.99, "RPBE": 5.72}, "top_over_the_free_atom_eV": {"r²SCAN+rVV10": -5.07, "HSE06+rVV10": -5.41, "rev-vdW-DF2": -5.67, "RPBE": -4.37}, "deepest_minimum_over_the_solid_metal_eV": {"r²SCAN+rVV10": 2.2}, "top_over_the_solid_metal_eV": {"r²SCAN+rVV10": 3.29}}, "agreement": {"barrier_from_above": "The 4 functionals span 0.54 eV (50% of r²SCAN+rVV10's value), and agree on the sign.", "binding_energy": "The 4 functionals span 1.27 eV (21% of r²SCAN+rVV10's value), and agree on the sign.", "top_over_the_free_atom": "The 4 functionals span 1.30 eV (26% of r²SCAN+rVV10's value), and agree on the sign."}, "rates": {"about": "log₁₀ of the passages a second of an atom at the upper landing, by Arrhenius's law with an assumed, and not calculated, attempt frequency of 10¹³ per second. It leaves out getting away on the far side, and the atom's leaving by easier ways.", "at_100_C": {"r²SCAN+rVV10": -1.7, "HSE06+rVV10": 2.2, "rev-vdW-DF2": -5.0, "RPBE": -5.1, "spread_in_decades": 7.3}, "at_400_C": {"r²SCAN+rVV10": 4.8, "HSE06+rVV10": 7.0, "rev-vdW-DF2": 3.0, "RPBE": 3.0, "spread_in_decades": 4.0}}, "landing_from_above": {"height_A": 1.01, "nearest_neighbours_A": {"S": [2.37, 2.56, 2.56], "Mo": [2.46, 2.46, 3.02, 3.18]}, "guest_hirshfeld_moment_muB": 0.0, "guest_bader_charge_e": 0.73, "largest_move_of_a_sheet_atom_A": 0.36, "cell_moment_muB": {"r²SCAN+rVV10": 0.0, "HSE06+rVV10": 0.0, "rev-vdW-DF2": 0.0, "RPBE": 0.0}, "highest_filled_and_lowest_empty_level_from_the_upper_vacuum_eV": {"r²SCAN+rVV10": [-5.65, -5.29], "HSE06+rVV10": [-5.96, -5.28]}}, "landing_from_below": {"height_A": -1.1, "nearest_neighbours_A": {"S": [2.37, 2.56, 2.56], "Mo": [2.46, 2.46, 3.01, 3.18]}, "guest_hirshfeld_moment_muB": 0.0, "guest_bader_charge_e": 0.73, "largest_move_of_a_sheet_atom_A": 1.98, "cell_moment_muB": {"r²SCAN+rVV10": 0.0, "HSE06+rVV10": 0.0, "rev-vdW-DF2": 0.0, "RPBE": 0.0}, "highest_filled_and_lowest_empty_level_from_the_upper_vacuum_eV": {"r²SCAN+rVV10": [-5.78, -5.43], "HSE06+rVV10": [-6.1, -5.41]}}, "top_of_the_path": {"height_A": -1.12, "nearest_neighbours_A": {"S": [2.31, 2.38, 2.41], "Mo": [2.48, 2.59, 2.73]}, "guest_hirshfeld_moment_muB": 0.31, "guest_bader_charge_e": 0.96, "sheet_bonds_opened": ["Mo–S from 2.48 to 3.66 Å"], "largest_move_of_a_sheet_atom_A": 1.07, "cell_moment_muB": {"r²SCAN+rVV10": 2.0, "HSE06+rVV10": 2.0, "rev-vdW-DF2": 2.0, "RPBE": 2.0}, "highest_filled_and_lowest_empty_level_from_the_upper_vacuum_eV": {"r²SCAN+rVV10": [-5.82, -5.42], "HSE06+rVV10": [-6.13, -5.33]}, "energy_of_bending_the_sheet_alone_eV": 2.16}, "path": {"about": "From above to below, in r²SCAN+rVV10, without the finer mesh. Energies count from the landing from above, and the images' include the smearing's entropy.", "steps": [{"minimum_eV": 0.0, "height_A": 1.01, "nearest_neighbours_A": {"S": [2.37, 2.56, 2.56], "Mo": [2.46, 2.46, 3.02, 3.18]}}, {"hop": "climbed", "top_eV": 0.98, "images_height_A": [1.0, 0.52, 0.07, 0.15], "images_eV": [0.04, 0.98, 0.53, 0.57], "images_cell_moment_muB": [0.0, 0.0, 0.0, 2.0]}, {"minimum_eV": 0.57, "height_A": 0.15, "nearest_neighbours_A": {"S": [2.38, 2.4, 2.47, 2.47, 2.57], "Mo": [2.48, 2.54, 2.55]}}, {"hop": "climbed", "top_eV": 0.76, "images_height_A": [0.15, 0.01, -0.04, -0.17, -0.04, -0.1, -0.01], "images_eV": [0.57, 0.54, 0.53, 0.62, 0.61, 0.79, 0.54], "images_cell_moment_muB": [2.0, 0.0, 0.0, 0.0, 2.0, 2.0, 2.0]}, {"minimum_eV": 0.54, "height_A": -0.01, "nearest_neighbours_A": {"S": [2.4, 2.44, 2.46, 2.49, 2.5], "Mo": [2.45, 2.55, 2.55]}}, {"hop": "climbed", "top_eV": 0.84, "images_height_A": [-0.01, -0.14, -0.37, -0.64, -0.76], "images_eV": [0.54, 0.58, 0.84, 0.78, 0.74], "images_cell_moment_muB": [2.0, 2.0, 2.0, 2.0, 2.0]}, {"minimum_eV": 0.74, "height_A": -0.76, "nearest_neighbours_A": {"S": [2.31, 2.43, 2.46, 2.47], "Mo": [2.48, 2.53, 2.68]}}, {"hop": "climbed", "top_eV": 1.03, "images_height_A": [-0.76, -0.83, -1.12, -1.24, -1.2, -1.17, -1.1], "images_eV": [0.74, 0.77, 1.03, 0.98, 0.88, 0.19, 0.0], "images_cell_moment_muB": [2.0, 2.0, 2.0, 2.0, 2.0, 0.0, 0.0]}, {"minimum_eV": 0.0, "height_A": -1.1, "nearest_neighbours_A": {"S": [2.37, 2.56, 2.56], "Mo": [2.46, 2.46, 3.01, 3.18]}}], "crosses_this_far_from_the_axis_A": 2.1, "higher_paths_tops_eV": [1.17, 1.17, 1.19]}, "structures": {"about": "Cartesian positions in Å, from r²SCAN+rVV10, of the guest and of 24 of the sheet's atoms about its way.", "cell": [[15.132, 8.737, 0.0], [-15.132, 8.737, 0.0], [0.0, 0.0, 17.0]], "empty": ["Mo 3.39 -1.95 -0.01", "Mo 1.92 1.11 -0.10", "S 3.41 0.02 1.49", "S 3.48 -0.01 -1.54", "Mo -1.92 1.11 -0.10", "S 0.00 0.00 -0.84", "Mo -3.39 3.94 0.00", "S -1.72 2.94 1.49", "S -1.73 3.02 -1.54", "Mo 0.00 3.91 -0.01", "S 1.72 2.94 1.49", "S 1.73 3.02 -1.54", "S 0.00 5.83 1.49", "S 0.00 5.84 -1.50", "Mo 3.39 3.94 0.00", "Mo -3.39 -1.95 -0.01", "S -1.69 -2.96 1.49", "S -1.75 -3.01 -1.54", "Mo 0.00 -2.22 -0.10", "S 1.69 -2.96 1.49", "S 1.75 -3.01 -1.54", "Mo -5.11 0.97 -0.01", "S -3.41 0.02 1.48", "S -3.48 -0.01 -1.54"], "landing_from_above": ["W 0.00 0.91 1.04", "Mo 3.43 -1.94 -0.03", "Mo 2.11 1.04 -0.23", "S 3.52 0.01 1.41", "S 3.62 -0.11 -1.68", "Mo -2.11 1.04 -0.22", "S 0.00 0.10 -1.18", "Mo -3.41 3.88 0.01", "S -1.64 2.80 1.53", "S -1.75 3.04 -1.54", "Mo 0.00 3.92 0.03", "S 1.64 2.81 1.53", "S 1.75 3.04 -1.54", "S 0.00 5.82 1.54", "S 0.00 5.84 -1.48", "Mo 3.41 3.88 0.01", "Mo -3.43 -1.94 -0.03", "S -1.71 -2.84 1.54", "S -1.66 -2.89 -1.47", "Mo 0.00 -1.95 0.08", "S 1.71 -2.84 1.54", "S 1.66 -2.89 -1.47", "Mo -5.19 0.95 -0.08", "S -3.52 0.01 1.41", "S -3.62 -0.11 -1.68"], "landing_from_below": ["W 0.00 0.90 -1.08", "Mo 3.43 -1.94 -0.01", "Mo 2.11 1.04 0.19", "S 3.62 -0.11 1.64", "S 3.52 0.01 -1.45", "Mo -2.11 1.04 0.19", "S 0.00 0.10 1.14", "Mo -3.41 3.88 -0.05", "S -1.75 3.04 1.50", "S -1.64 2.80 -1.57", "Mo 0.00 3.92 -0.07", "S 1.75 3.04 1.50", "S 1.64 2.80 -1.57", "S 0.00 5.84 1.44", "S 0.00 5.82 -1.57", "Mo 3.41 3.88 -0.05", "Mo -3.43 -1.94 -0.01", "S -1.66 -2.89 1.43", "S -1.71 -2.84 -1.58", "Mo 0.00 -1.95 -0.12", "S 1.66 -2.89 1.43", "S 1.71 -2.84 -1.58", "Mo -5.19 0.95 0.04", "S -3.62 -0.11 1.64", "S -3.52 0.01 -1.45"], "top_of_the_path": ["W -0.17 2.03 -1.29", "Mo 3.42 -1.92 -0.01", "Mo 2.13 1.23 -0.04", "S 3.51 -0.02 1.54", "S 3.56 0.02 -1.52", "Mo -2.28 0.93 -0.28", "S -0.03 0.18 0.21", "Mo -3.47 3.88 -0.20", "S -1.64 2.92 1.10", "S -2.25 2.63 -2.06", "Mo 0.37 4.05 0.05", "S 1.97 3.05 1.57", "S 1.99 3.05 -1.63", "S 0.02 5.95 1.58", "S 0.12 5.90 -1.47", "Mo 3.54 4.02 0.01", "Mo -3.49 -2.01 -0.03", "S -1.77 -2.97 1.47", "S -1.80 -3.00 -1.56", "Mo -0.05 -2.24 -0.07", "S 1.71 -2.92 1.48", "S 1.75 -2.93 -1.55", "Mo -5.25 0.90 -0.04", "S -3.57 -0.06 1.48", "S -3.78 -0.20 -1.66"]}, "run_times": ["relaxation with r²SCAN+rVV10 in our DFT code (3 atoms): 6 s on 8 vCPUs (AMD EPYC).", "starting structures, relaxed by the learned potential PET-MAD-S 1.6 (80 atoms): 43 s on 4 vCPUs (AMD EPYC).", "r²SCAN+rVV10 relaxations in our DFT code, with searches for lower electronic states, 38 runs (80 to 81 atoms): 249 to 3,058 s each on 16 vCPUs (AMD EPYC, AMD EPYC 9755, AMD EPYC 9R45, Intel Xeon).", "a search for resting places and paths, by the learned potential PET-MAD-S 1.6 (81 atoms): 1,903 s on 8 vCPUs (Intel Xeon).", "r²SCAN+rVV10 climbing elastic band in our DFT code, with a search for lower electronic states at its top, 12 runs (81 atoms): 933 to 8,479 s each on 16 vCPUs (AMD EPYC, Intel Xeon).", "single points in our DFT code, with searches for lower electronic states, by r²SCAN+rVV10, rev-vdW-DF2, RPBE, 6 runs (1 to 81 atoms): 36 to 1,839 s each on 16 vCPUs (AMD EPYC, Intel Xeon).", "HSE06+rVV10 single point in our DFT code, started from r²SCAN+rVV10's, with searches for lower electronic states, 4 runs (81 atoms): 62 to 114 s each on one H100.", "single points in our DFT code, with searches for lower electronic states, by r²SCAN+rVV10 (80 atoms): 446 s on 16 vCPUs (AMD EPYC).", "HSE06+rVV10 single point in our DFT code, started from r²SCAN+rVV10's, with searches for lower electronic states, 2 runs (1 to 80 atoms): 16 to 38 s each on one H200.", "r²SCAN+rVV10 relaxation of the solid metal in our DFT code (1 atoms): 9 s on 8 vCPUs (AMD EPYC)."]}